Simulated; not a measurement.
{"material": "amorphous SiO₂/largely crystalline HfO₂ with an oxide layer of 50% Be and 50% V, at 10.9×10¹⁴ cations/cm²", "family": "thinner and thicker dipole layers between amorphous silica and largely crystalline hafnia", "design": {"dopant": "V", "codopant": "Be", "share": 50, "cations": 12}, "added_cations_1e14_per_cm2": {"Be": 5.44, "V": 5.44}, "method": "Learned potentials made this structure. NEP89 quenched the two films, and PET-MAD relaxed them, and then, with every mass set to 25 u, melted the middle of the stack at 5000 K, held it at 3200 K for 4.5 ps, cooled it to 1400 K in 9 ps and then to 100 K, and relaxed it. r²SCAN at 500 eV (PAW, Γ point, dipole correction) then relaxed it for up to 12 steps, towards 0.12 eV/Å. Atoms tagged 0 stayed where the potentials put them, and those tagged 2 moved as one body. The undoped stacks' and crystalline oxides' values were calculated beforehand in the DFT code, with the same PAW files. A threshold shift is the vacuum step of a blank, which is the same stack with a layer of HfO₂, less this stack's. The blank's layer has as many cations as this one. What HSE06 adds to the blank is taken from a blank with eight. No cell was tested for whether bonds still join the silica to the hafnia.", "check_against_measurements": "At this dose the method failed its check. With La, Al and Y, mean shifts from the blank were 0.37 V off, where predicting no shift gives 0.29, though the three came out in the measured order. From the stack with no layer, which wasn't the check's zero, they were 0.20 V off. The measured values were interpolated or scaled from other doses, and the other elements and quantities are unchecked at this one. No measured shift was compared for Be. No measured shift was compared for V.", "limits": "There is no silicon channel, gate metal or fixed charge, and the layer was put at the interface by hand. The potentials have no explicit long-range electrostatics. PET-MAD's energies favour large dipoles more than r²SCAN's do, so it probably exaggerates differences between layers. The slab's free faces can set its gap. The melt's height is fixed by an assumed volume for each oxide, which the added thickness mostly repeats.", "note": "This is one small glass. Its step scatters from glass to glass by 0.6 to 1.2 V, depending on the layer, so only the mean of many is a prediction. A state's shares are as the DFT code divides it among the atoms, and another division would give other shares.", "zero_of_the_shifts": "The blank only adds HfO₂ to HfO₂, which should shift nothing, yet its vacuum step lies 0.41 ± 0.05 V from that of the stack with no layer, for an unknown cause. So the zero of these shifts is unsure by about that much, and those from the blank were mostly more negative than the measured ones. This layer's mean shift is negative from the blank and positive from the stack with no layer, so the calculation doesn't show which way it moves a threshold.", "threshold_shift_of_all_cells_V": {"mean": -0.042, "standard_error": 0.078, "cells": 124, "mean_from_the_stack_with_no_layer": 0.357}, "r2SCAN": {"vacuum_step_hafnia_less_silica_eV": -2.326, "slab_gap_eV": 1.739, "highest_filled_state_shares": {"O": 0.93, "Si": 0.06, "Hf": 0.0, "Be": 0.0, "V": 0.01}, "lowest_empty_state_shares": {"O": 0.27, "Si": 0.01, "Hf": 0.01, "Be": 0.0, "V": 0.71}, "threshold_shift_V": 0.612, "largest_force_left_eV_per_angstrom": 0.341, "dopants": {"Be": {"effective_coordination_number": 3.11, "oxygen_bond_angstrom": 1.564, "share_of_its_oxygens_on_Si": 0.44, "share_of_its_oxygens_on_Hf": 0.44}, "V": {"effective_coordination_number": 3.82, "oxygen_bond_angstrom": 1.712, "share_of_its_oxygens_on_Si": 0.27, "share_of_its_oxygens_on_Hf": 0.41}}, "Si_O_Si_bridges": 40, "oxygens_on_one_Si": 15, "O_O_bonds": 0}, "structure_from_the_learned_potentials": {"cell_angstrom": [10.5, 10.5, 30.0], "elements": "O Si Si O O Si Si O O Si O O O O O O Si Si O O O O O Si O O O O O Si O O Si Si Si O O O O O Si O Si O O Si O Si O O O O O O Si Si Si O Si O Si O O O O O Si Si Si O O O O O O O Hf O O Hf Hf O Hf O Hf O O Hf O O O Hf O O Hf O Hf O O Hf O O O O Hf O O O Hf Hf O O O Hf O Hf O Hf O O O Hf O Hf O Hf O O O Hf O O Hf O O Hf O Hf O O O Hf O O Be Be O V O O O O V Be Be O O O O O V O O V V O O O O O O Be O O O V Be", "tags": "011101101001001000001100111100000101100011010011010001100011010011011000122121121211212112122221111211222212211222212111211221121211122122112122111111111111111111111111111111111", "positions_angstrom": [[3.617, 1.126, 7.471], [9.475, 1.866, 11.937], [6.808, 0.54, 11.442], [7.359, 0.582, 9.885], [2.63, 7.328, 5.645], [6.04, 4.671, 11.361], [3.585, 1.232, 11.458], [6.095, 4.151, 5.882], [7.39, 4.776, 12.267], [1.507, 3.139, 6.267], [9.418, 0.23, 6.098], [2.877, 8.507, 10.234], [2.141, 4.634, 6.028], [0.182, 6.115, 6.09], [6.077, 3.335, 10.369], [10.441, 2.784, 5.935], [6.279, 2.517, 6.072], [1.749, 6.162, 6.421], [7.219, 9.412, 6.95], [8.988, 1.961, 8.021], [5.195, 0.838, 11.471], [7.871, 1.527, 12.211], [2.459, 2.173, 5.371], [8.832, 9.543, 7.051], [4.673, 4.626, 12.248], [8.352, 10.085, 17.431], [0.768, 8.194, 9.396], [0.93, 8.285, 12.189], [9.32, 8.074, 6.655], [2.61, 7.685, 8.74], [4.846, 8.746, 6.412], [6.202, 2.205, 7.671], [6.778, 5.261, 6.872], [8.393, 5.755, 13.116], [9.443, 6.507, 7.026], [9.81, 1.293, 10.437], [3.266, 8.332, 12.997], [1.699, 2.822, 7.862], [9.465, 6.393, 8.658], [7.808, 2.2, 5.62], [2.322, 8.908, 11.659], [6.027, 6.025, 10.47], [3.26, 8.761, 6.188], [10.022, 5.787, 12.741], [5.09, 1.649, 5.355], [9.194, 1.832, 6.397], [3.037, 1.656, 9.986], [0.134, 0.509, 14.413], [9.324, 9.931, 8.55], [8.759, 8.112, 10.63], [3.969, 6.852, 9.054], [2.619, 8.9, 7.666], [6.53, 4.688, 8.372], [10.439, 1.01, 12.921], [3.26, 4.016, 12.839], [3.077, 2.262, 8.498], [6.088, 8.315, 7.318], [6.265, 6.781, 6.827], [9.833, 7.693, 9.592], [9.884, 3.377, 12.091], [3.602, 1.123, 5.84], [3.345, 2.412, 12.533], [8.343, 5.433, 6.528], [1.749, 6.509, 8.028], [5.079, 8.133, 11.363], [9.188, 7.825, 19.05], [5.746, 3.326, 8.749], [8.845, 0.86, 9.241], [5.221, 7.32, 9.958], [5.972, 8.356, 8.95], [3.092, 10.142, 5.338], [4.138, 3.494, 8.598], [4.145, 4.479, 18.964], [0.343, 7.856, 22.639], [0.392, 9.607, 24.594], [7.81, 5.734, 17.195], [1.758, 9.606, 23.119], [3.205, 8.283, 15.667], [6.763, 2.533, 21.074], [7.007, 2.599, 23.137], [0.177, 7.861, 20.444], [5.595, 0.854, 22.649], [5.452, 4.331, 20.499], [3.31, 3.008, 16.962], [9.598, 4.35, 24.229], [4.276, 9.733, 20.436], [8.45, 9.603, 24.659], [0.242, 4.301, 20.583], [9.49, 5.835, 20.412], [8.118, 4.349, 22.85], [6.681, 7.813, 19.06], [7.007, 6.1, 23.137], [3.193, 9.604, 24.653], [8.452, 6.103, 24.659], [1.758, 2.605, 23.116], [6.767, 9.553, 21.031], [5.294, 7.791, 20.539], [0.146, 1.692, 15.532], [1.506, 7.8, 18.974], [7.01, 9.601, 23.132], [1.485, 9.568, 20.896], [2.103, 0.852, 19.138], [5.637, 2.599, 24.609], [5.591, 4.348, 22.651], [1.756, 6.106, 23.118], [2.873, 7.856, 22.835], [8.165, 2.085, 16.948], [8.121, 7.851, 22.845], [9.597, 7.852, 24.229], [7.944, 9.446, 19.315], [6.705, 6.133, 20.961], [5.592, 7.844, 22.65], [8.451, 2.599, 24.662], [9.599, 0.852, 24.228], [5.637, 6.097, 24.61], [2.806, 9.41, 19.073], [0.341, 4.354, 22.637], [5.564, 0.83, 20.546], [9.558, 9.959, 20.36], [9.877, 4.125, 16.67], [0.394, 2.605, 24.594], [2.807, 2.802, 18.899], [5.262, 5.16, 16.124], [4.34, 4.353, 24.231], [5.636, 9.601, 24.6], [2.828, 6.08, 19.232], [1.487, 6.151, 20.955], [2.875, 0.853, 22.833], [8.272, 7.816, 15.736], [4.34, 7.852, 24.231], [4.201, 6.062, 20.825], [4.008, 7.718, 18.938], [0.4, 0.988, 20.362], [2.871, 4.358, 22.835], [0.393, 6.103, 24.595], [6.636, 6.61, 15.732], [0.346, 0.859, 22.637], [4.341, 0.852, 24.229], [9.416, 2.746, 20.489], [1.547, 2.634, 20.975], [8.124, 0.851, 22.842], [7.91, 6.163, 19.191], [3.194, 2.604, 24.646], [3.194, 6.106, 24.65], [8.738, 5.011, 16.152], [7.961, 8.349, 11.91], [6.773, 0.695, 18.953], [9.212, 9.134, 16.178], [7.996, 7.292, 12.976], [4.94, 9.83, 14.271], [2.642, 10.486, 11.873], [1.484, 10.11, 14.546], [2.118, 8.458, 14.494], [7.262, 0.835, 17.382], [0.436, 7.072, 13.021], [0.191, 8.773, 16.676], [1.519, 4.374, 19.026], [6.058, 0.408, 16.414], [5.724, 8.262, 16.518], [2.775, 5.688, 17.005], [9.799, 2.439, 16.909], [7.211, 4.204, 19.397], [0.023, 1.918, 18.362], [4.933, 9.714, 16.168], [5.216, 8.62, 13.05], [3.248, 4.311, 14.472], [3.782, 10.092, 17.401], [1.893, 4.632, 12.287], [9.318, 10.1, 14.722], [4.333, 2.383, 20.219], [5.616, 7.302, 13.937], [0.376, 4.47, 12.34], [8.122, 5.342, 14.714], [6.933, 9.558, 12.2], [1.05, 7.155, 14.463], [3.642, 4.545, 16.167], [7.934, 3.056, 20.18]]}, "structure_after_r2SCAN": {"cell_angstrom": [10.5, 10.5, 30.0], "elements": "O Si Si O O Si Si O O Si O O O O O O Si Si O O O O O Si O O O O O Si O O Si Si Si O O O O O Si O Si O O Si O Si O O O O O O Si Si Si O Si O Si O O O O O Si Si Si O O O O O O O Hf O O Hf Hf O Hf O Hf O O Hf O O O Hf O O Hf O Hf O O Hf O O O O Hf O O O Hf Hf O O O Hf O Hf O Hf O O O Hf O Hf O Hf O O O Hf O O Hf O O Hf O Hf O O O Hf O O Be Be O V O O O O V Be Be O O O O O V O O V V O O O O O O Be O O O V Be", "tags": "011101101001001000001100111100000101100011010011010001100011010011011000122121121211212112122221111211222212211222212111211221121211122122112122111111111111111111111111111111111", "positions_angstrom": [[3.617, 1.126, 7.471], [9.559, 1.85, 11.916], [6.918, 0.433, 11.482], [7.419, 0.542, 9.919], [2.63, 7.328, 5.645], [6.119, 4.658, 11.293], [3.709, 1.184, 11.426], [6.095, 4.151, 5.882], [7.52, 4.706, 12.121], [1.507, 3.139, 6.267], [9.418, 0.23, 6.098], [2.819, 8.416, 10.272], [2.141, 4.634, 6.028], [0.182, 6.115, 6.09], [6.113, 3.306, 10.348], [10.441, 2.784, 5.935], [6.279, 2.517, 6.072], [1.749, 6.162, 6.421], [7.219, 9.412, 6.95], [8.988, 1.961, 8.021], [5.305, 0.757, 11.486], [7.993, 1.426, 12.254], [2.459, 2.173, 5.371], [8.832, 9.543, 7.051], [4.775, 4.621, 12.197], [8.946, 9.989, 17.174], [0.714, 8.234, 9.367], [0.886, 8.345, 12.174], [9.32, 8.074, 6.655], [2.61, 7.685, 8.74], [4.846, 8.746, 6.412], [6.202, 2.205, 7.671], [6.778, 5.261, 6.872], [8.631, 5.538, 12.962], [9.443, 6.507, 7.026], [9.849, 1.372, 10.386], [3.25, 8.305, 13.01], [1.699, 2.822, 7.862], [9.465, 6.393, 8.658], [7.808, 2.2, 5.62], [2.314, 8.902, 11.693], [6.074, 6.052, 10.47], [3.26, 8.761, 6.188], [10.184, 5.808, 12.477], [5.09, 1.649, 5.355], [9.194, 1.832, 6.397], [3.12, 1.638, 9.982], [0.526, 0.509, 14.219], [9.324, 9.931, 8.55], [8.78, 7.912, 10.762], [3.969, 6.852, 9.054], [2.619, 8.9, 7.666], [6.53, 4.688, 8.372], [10.656, 1.0, 12.76], [3.384, 3.961, 12.747], [3.077, 2.262, 8.498], [6.088, 8.315, 7.318], [6.265, 6.781, 6.827], [9.841, 7.627, 9.655], [9.918, 3.379, 12.167], [3.602, 1.123, 5.84], [3.504, 2.359, 12.513], [8.343, 5.433, 6.528], [1.749, 6.509, 8.028], [5.061, 8.196, 11.288], [9.799, 7.776, 18.706], [5.746, 3.326, 8.749], [8.868, 0.86, 9.229], [5.231, 7.309, 9.929], [5.972, 8.356, 8.95], [3.092, 10.142, 5.338], [4.138, 3.494, 8.598], [4.795, 4.419, 18.728], [0.972, 7.787, 22.377], [1.021, 9.538, 24.332], [8.119, 5.738, 16.909], [2.387, 9.536, 22.857], [3.462, 8.084, 15.649], [7.411, 2.46, 20.813], [7.636, 2.53, 22.876], [0.784, 7.793, 20.147], [6.224, 0.784, 22.387], [6.103, 4.269, 20.238], [3.978, 2.951, 16.726], [10.227, 4.28, 23.968], [4.899, 9.681, 20.186], [9.079, 9.534, 24.397], [0.871, 4.248, 20.321], [10.139, 5.79, 20.058], [8.747, 4.279, 22.589], [7.284, 7.78, 18.812], [7.636, 6.03, 22.875], [3.822, 9.534, 24.392], [9.081, 6.034, 24.397], [2.386, 2.535, 22.854], [7.399, 9.495, 20.788], [5.91, 7.734, 20.29], [0.512, 1.732, 15.298], [2.103, 7.746, 18.693], [7.639, 9.532, 22.871], [2.122, 9.498, 20.634], [2.687, 0.808, 18.857], [6.266, 2.53, 24.348], [6.22, 4.279, 22.389], [2.385, 6.036, 22.857], [3.502, 7.787, 22.573], [8.614, 2.038, 16.736], [8.75, 7.782, 22.584], [10.226, 7.782, 23.967], [8.557, 9.379, 19.074], [7.348, 6.08, 20.685], [6.221, 7.775, 22.388], [9.08, 2.529, 24.401], [10.228, 0.783, 23.966], [6.266, 6.028, 24.348], [3.42, 9.356, 18.83], [0.97, 4.285, 22.376], [6.187, 0.761, 20.297], [10.197, 9.844, 20.111], [10.245, 4.111, 16.665], [1.023, 2.536, 24.333], [3.478, 2.729, 18.643], [5.74, 5.134, 15.63], [4.969, 4.284, 23.969], [6.265, 9.532, 24.338], [3.456, 6.011, 18.984], [2.117, 6.078, 20.695], [3.504, 0.784, 22.571], [8.971, 7.628, 15.524], [4.969, 7.783, 23.969], [4.846, 5.993, 20.58], [4.606, 7.659, 18.715], [1.011, 0.926, 20.092], [3.5, 4.288, 22.573], [1.022, 6.034, 24.334], [7.123, 6.619, 15.23], [0.975, 0.79, 22.375], [4.97, 0.782, 23.968], [10.046, 2.702, 20.261], [2.166, 2.558, 20.722], [8.752, 0.782, 22.581], [8.501, 6.122, 18.866], [3.823, 2.535, 24.384], [3.823, 6.037, 24.389], [9.059, 4.878, 16.011], [7.976, 8.197, 12.027], [7.361, 0.591, 18.69], [9.779, 8.991, 15.974], [7.999, 7.061, 13.157], [5.086, 9.862, 14.201], [2.752, 10.454, 11.824], [1.878, 10.153, 14.37], [2.163, 8.377, 14.772], [7.812, 0.738, 17.133], [0.611, 7.043, 12.926], [0.906, 8.721, 16.244], [2.158, 4.259, 18.777], [6.678, 0.406, 16.096], [6.339, 8.249, 16.15], [3.36, 5.624, 16.842], [10.235, 2.4, 16.74], [7.87, 4.146, 19.146], [0.442, 1.705, 18.132], [5.522, 9.738, 15.926], [5.063, 8.549, 12.978], [3.403, 4.278, 14.37], [4.406, 10.069, 17.201], [2.016, 4.532, 12.162], [9.752, 10.011, 14.588], [4.974, 2.316, 19.979], [5.586, 7.23, 13.767], [0.508, 4.43, 12.212], [8.557, 5.055, 14.535], [7.036, 9.448, 12.215], [1.356, 6.936, 14.293], [4.163, 4.507, 15.909], [8.573, 3.002, 19.929]]}, "run_times": ["melt and quench of 2 cells with the learned potential PET-MAD, 64 runs (177 atoms): 2,160 to 5,797 s each on 4 vCPUs (AMD EPYC, Intel Xeon).", "r²SCAN relaxation, 128 runs (177 atoms): 133 to 955 s each on 16 vCPUs (AMD EPYC, Intel Xeon).", "HSE06 single point, 4 runs (177 atoms): 702 to 1,275 s each on 16 vCPUs (AMD EPYC, Intel Xeon)."]}